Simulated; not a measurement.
{"formula": "TaSeS", "space_group": "P-3m1", "property": "magnetic ground state among collinear orders", "method": {"name": "r²SCAN+rVV10", "program": "dft", "known_error": "On metals with no moment on V to Ni or in an f shell in our tests, it told rightly whether a magnet has a net moment or is an antiferromagnet in 4 of 7, gave moments to 7 of 18 that have no magnetic order, and made weak magnets' moments several times too large. Its competing phases and elements may have used any of our builds. Put on one zero, their energies agreed within 0.13 meV per atom in nine of ten, but about one magnetic run in fifty ended in another state."}, "notes": ["The moments are spins alone, and a site's is that within a sphere whose radius is about 0.4 of its atom's shortest bond.", "The values with spin–orbit coupling rest on a further run, with no atom moved and the spins started along c. All the others leave it out.", "The magnetic orders were compared without spin–orbit coupling, which is strong on Ta, and can change which is lowest."], "caution": "Some of these results are doubtful; see the notes after them.", "values": {"magnetic_order": "ferromagnetic", "kind_of_order_is_decided_in_this_method": false, "net_moment_μB_per_formula_unit": 0.76, "magnetisation_T": 0.14, "site_moments_μB": {"Ta": 0.34, "S": 0.04}, "spin_polarisation_at_fermi_level_percent": -42, "with_spin_orbit": {"sizes_of_spin_moments_μB": {"Ta": 0.25}, "net_spin_moment_μB_per_formula_unit": 0.55}, "without_it_on_the_same_k_points": {"sizes_of_spin_moments_μB": {"Ta": 0.35}, "net_spin_moment_μB_per_formula_unit": 0.78}, "list_of_orders": [{"order": "parallel spins", "energy_meV_per_magnetic_atom": 0}, {"order": "spins opposed in none of the Ta–Ta pairs at 5.93 Å and all at 6.65 Å", "energy_meV_per_magnetic_atom": 0.2}, {"order": "spins opposed in all of the Ta–Ta pairs at 5.93 Å and none at 6.65 Å", "energy_meV_per_magnetic_atom": 3.4}, {"order": "spins opposed in all of the Ta–Ta pairs at 5.93 Å and all at 6.65 Å", "energy_meV_per_magnetic_atom": 3.6}]}, "structure": {"cell": {"a": 3.392, "c": 12.592}, "sites": [["Ta", "2c", 0, 0, 0.2357], ["Se", "2d", "1/3", "2/3", 0.3716], ["S", "2d", "1/3", "2/3", 0.1163]], "relaxed_in": "r²SCAN+rVV10", "starting_structure": "a calculated one from the Alexandria database"}, "ground_state": {"method": "r²SCAN+rVV10", "program": "dft", "energy_above_hull_meV_per_atom": 6}, "notes_on_the_results": {"notes": ["By their coarse meshes of k-points, the list's energies can be several meV off.", "The polarisation is averaged over about 0.1 eV, and is negative since it favours the minority spin.", "The crystal's relaxation began in space group C2/m with 6 atoms in the primitive cell, and ended within 0.03 Å of the higher symmetry of space group P-3m1.", "The magnetic order is undecided, since the lowest states are too close to rank with confidence. One of them has opposed spins and no net moment, and the values are for another. DFT often gives a metal weak moments that the real one lacks, so this one's may not be real.", "This is the lowest state found from 15 collinear starts. The list's distances and energies, per Ta, are from rougher runs with fewer k-points, on the structure relaxed from parallel spins. With the two compared states relaxed and with the full k-points, the best other state lies 0.3 meV per Ta higher. The list leaves out the state without moments, which lies at +21.", "It isn't a half-metal: the minority spin has a gap of 0.33 eV, but the Fermi level lies 0.26 eV above it.", "Spin–orbit coupling takes the ground state's density of states at the Fermi level from 0.45 to 0.59 per eV per atom."]}}